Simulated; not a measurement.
{"material": "amorphous Sn₄₉Ga₄₀In₁₁ oxide", "nominal_atomic_percent": {"Ga": 14.57, "In": 4.01, "O": 63.57, "Sn": 17.85}, "how_its_cells_were_made": "The learned potential PET-MAD-S 1.6 cooled 6 melts of about 98 atoms (starting temperature 3200 to 3800 K) at 69 to 84 K/ps, with its pressure corrected to DFT's, to 45% of their starting temperature, and then to 300 K in a few ps. VASP, in r²SCAN+rVV10 without spin, then relaxed each glass's atoms and volume at 0 K. Springs kept the hot anions from pairing. So fast a quench leaves more disorder than a real glass has, and the composition may really crystallise or unmix.", "cell": "Number 2 of 6. One cell's values scatter about the glass's.", "atoms_in_the_cell": {"Ga": 14, "In": 4, "O": 61, "Sn": 17}, "structure": {"method": "A learned potential's quench, last relaxed in r²SCAN+rVV10 by our DFT code.", "cubic_cell_side_angstrom": 10.587, "positions_angstrom": {"Ga": [[5.78, 5.07, 9.07], [6.97, 7.49, 1.71], [4.55, 5.29, 1.28], [5.74, 4.0, 6.45], [3.78, 3.28, 3.86], [5.38, 1.1, 6.02], [3.08, 4.05, 8.9], [9.81, 3.04, 2.74], [9.57, 4.26, 5.43], [2.31, 8.04, 1.75], [1.32, 2.14, 5.36], [2.02, 7.15, 9.08], [8.05, 3.56, 10.36], [3.57, 8.99, 6.5]], "In": [[1.71, 6.05, 6.23], [5.58, 1.49, 9.23], [4.42, 6.6, 4.37], [6.85, 4.79, 3.32]], "O": [[1.27, 3.48, 9.67], [0.35, 6.07, 4.58], [6.54, 8.17, 8.78], [8.41, 7.81, 0.41], [10.46, 4.86, 6.95], [6.08, 0.08, 2.95], [4.51, 10.1, 5.24], [0.94, 7.49, 7.6], [0.59, 0.62, 4.51], [9.69, 0.31, 6.92], [7.13, 0.28, 5.62], [3.34, 9.39, 2.62], [4.48, 0.59, 7.57], [3.35, 6.41, 2.4], [2.79, 7.97, 10.56], [1.82, 2.39, 7.06], [6.31, 3.52, 9.91], [10.55, 4.6, 1.85], [8.6, 6.71, 2.64], [7.46, 0.4, 8.83], [2.15, 5.46, 8.21], [0.93, 9.65, 1.84], [5.04, 2.73, 5.22], [2.89, 4.9, 4.7], [2.83, 1.7, 4.31], [8.44, 6.37, 5.58], [8.68, 10.52, 0.68], [7.0, 5.31, 7.71], [6.41, 5.74, 1.52], [6.0, 1.23, 0.69], [0.8, 7.05, 2.2], [8.78, 8.32, 7.72], [2.95, 7.61, 5.41], [0.51, 6.36, 10.0], [5.01, 3.99, 2.68], [3.28, 1.24, 1.66], [1.97, 9.99, 7.14], [10.23, 9.56, 9.39], [10.36, 8.9, 5.34], [3.43, 4.34, 0.17], [3.59, 2.29, 9.4], [4.92, 6.28, 10.11], [5.95, 7.71, 3.34], [8.9, 5.16, 10.16], [5.89, 5.3, 5.13], [0.43, 3.45, 4.35], [1.57, 0.88, 9.98], [5.86, 8.02, 6.02], [8.31, 2.87, 1.43], [4.55, 4.42, 7.81], [2.41, 3.6, 2.46], [0.55, 1.77, 1.69], [5.85, 8.74, 0.83], [9.05, 2.52, 5.93], [8.64, 4.11, 3.84], [6.47, 2.41, 7.31], [8.89, 1.33, 3.32], [3.64, 7.97, 8.07], [9.18, 2.88, 9.01], [8.28, 9.17, 3.94], [4.3, 10.24, 9.98]], "Sn": [[6.27, 9.32, 4.51], [7.3, 7.15, 7.04], [9.82, 6.37, 0.99], [9.47, 7.46, 4.3], [1.95, 0.41, 3.0], [4.71, 10.39, 1.39], [8.17, 9.18, 9.52], [0.07, 0.14, 0.41], [4.75, 8.27, 9.7], [8.37, 1.72, 7.58], [10.51, 4.68, 8.91], [1.49, 5.24, 3.09], [0.05, 9.18, 7.35], [9.21, 0.18, 4.93], [2.58, 0.97, 8.23], [2.27, 2.67, 0.65], [7.54, 1.05, 1.9]]}}, "density": {"method": "The volume that VASP's r²SCAN+rVV10 gave after the learned potential's quench.", "known_error": "It was 4% from the measured density (root mean square) in 45 oxide glasses and dense films.", "g_per_cm3": 6.2}, "thermal_conductivity": {"method": "Calculated by the harmonic theory of Allen and Feldman, in r²SCAN+rVV10 without spin, by our plane-wave PAW DFT code. That relaxed the cell's atoms again at its volume, to 0.003 eV/Å, and found its force constants by perturbation theory, at 500 eV and Γ. They were interpolated to 4×4×4 wavevectors, with the long-ranged forces of the Born charges. A mode's diffusivity sums its couplings to the others by the heat flux, and we gave that sum's delta function a Gaussian's standard deviation of 1.1 meV, which is four spacings of the lower half of the modes. The modes have Bose–Einstein statistics, and the structure is frozen at every temperature. Anharmonicity, the long free paths of sound waves, any electrons' heat and a film's interfaces are left out.", "known_error": "It usually reads low, and it failed its check on films. For about 55 bulk oxide glasses at room temperature, it gave a median 0.8 of the measured value, and 0.65 to 1.1 for eight in ten. About a quarter of those were measured as diffusivities, which we multiplied by our own heat capacities. For 19 oxide and nitride films the median was 0.8 too, but that range was 0.5 to 1.6, and it predicted the changes between one laboratory's films no better than assuming none. In–Zn and In–Ga–Zn oxides read 0.45 to 0.75, and no oxide of Hf or Zr could be checked. Other temperatures are nearly unchecked, and the cold values can be much lower still, as Si₃N₄'s was at 100 K.", "at_300_k_w_per_m_k": 0.866, "along_x_y_and_z_at_300_k_w_per_m_k": [0.867, 0.86, 0.871], "by_temperature_w_per_m_k": {"100 K": 0.459, "150 K": 0.619, "200 K": 0.731, "250 K": 0.81, "300 K": 0.866, "400 K": 0.936, "500 K": 0.974, "600 K": 0.998}}, "dielectric_response": {"method": "Perturbation theory in r²SCAN+rVV10 by our DFT code, on a shifted 2×2×2 mesh, with the ions' part from the harmonic modes at Γ. One soft mode can dominate that part in a cell.", "known_error": "These weren't themselves checked against measurements. In 356 oxide cells both constants were a median 2% above those of a method in VASP, whose static constant erred by about 25% against measured oxides. That one was 1.6 to 1.8 times too high for five of nine films with much La or Zr, and only 0.4 to 0.6 of the four highest measured constants, those of Nb₂O₅, SrTa₂O₆, LaLuO₃ and a bismuth borate.", "electronic_dielectric_constant": 4.05, "static_dielectric_constant": 13.5, "mean_born_charges_e": {"Ga": 3.11, "In": 3.33, "O": -2.06, "Sn": 4.04}}, "run_times": ["r²SCAN+rVV10 relaxation, perturbation theory with a field and Allen–Feldman sums in our DFT code (96 atoms): 488 s on 16 vCPUs (AMD EPYC)."]}